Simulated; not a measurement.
{"formula": "CrF3", "space_group": "R-3c", "property": "relaxed structure and ground state", "method": {"name": "BEEF-vdW", "program": "VASP 6.6.1", "in_general": "The crystal is relaxed with density functional theory in VASP, a plane-wave PAW code, using BEEF-vdW, a nonlocal van der Waals functional that was trained on molecules, solids and surfaces, with spin. DFT starts from a learned potential's guess (PET-MAD or PET-OMat) where that lies near the starting structure, and from the starting structure too where the guess goes far. A few collinear magnetic orders are tried wherever a moment survives, and the relaxation keeps the starting symmetry unless such an order lowers it. All this is at 0 K, for perfectly ordered crystals, without zero-point energy, spin–orbit coupling or a Hubbard U. VASP gives the energies, forces and stresses, and our own optimiser moves the atoms and the cell, with the stress corrected for the finite cutoff."}, "caution": "Some of these results are doubtful; see the notes after them.", "values": {"volume_Å3_per_atom": 12.56, "density_g_per_cm3": 3.6, "formation_energy_eV_per_atom": -2.797, "band_gap_eV": 1.93, "least_direct_gap_eV": 1.94, "magnetic_order": "antiferromagnetic", "net_spin_moment_μB_per_formula_unit": 0.0, "largest_atomic_spin_moment_μB": 2.4}, "structure": {"cell": {"a": 5.088, "c": 13.446}, "sites": [["Cr", "6b", 0, 0, 0], ["F", "18e", 0.3832, 0, 0.25]], "relaxed_in": "BEEF-vdW", "starting_structure": "a measured one from the Crystallography Open Database", "before_relaxation": {"space_group": "R-3c", "cell": {"a": 4.986, "c": 13.214}, "sites": [["Cr", "6b", 0, 0, 0], ["F", "18e", 0.3847, 0, 0.25]]}}, "measured": ["Measured at an unlisted temperature: a = 4.986 Å and c = 13.214 Å (Acta Crystallographica B, 2004; COD 2102652). The relaxed volume is 6.0% larger. In the measured cell, the relaxed fractional coordinates put every atom within 0.01 Å of its measured place."], "notes_on_the_results": {"notes": ["Relaxed CrF₃: space group R-3c, 8 atoms in the primitive cell, 12.56 Å³ per atom, 3.60 g/cm³", "Neighbours: Cr has 6 F at 1.94 Å [CrF₆ octahedron]. F has 2 Cr at 1.94 Å (144° apart). The shortest Cr–Cr distance is 3.69 Å.", "Formation energy: −2.797 eV per atom, from antiferromagnetic bcc Cr (space group Im-3m) and F₂ molecules.", "Magnetism: antiferromagnetic, with no net moment. Spins are opposed in all of the Cr–Cr pairs at 3.69 Å and in none at 5.09 Å. The spins form alternating (001) layers, 2.2 Å apart. The pairs that F bridges at over 140° are Cr–F–Cr at 3.69 Å (144°), all opposed. The moments within atomic spheres, whose radii are about 0.4 of each atom's shortest bond and so grow with it, are Cr ±2.40 μB.", "This is the lowest state found from seven collinear starts. On the structure relaxed from parallel spins, rougher runs with fewer k-points give the states these energies in meV per Cr, by the share of Cr–Cr pairs that are opposed: 2/3 at 3.68 Å and 2/3 at 5.05 Å, −1.6; 1/3 at 3.68 Å and 2/3 at 5.05 Å, −1.3; this order (all at 3.68 Å and none at 5.05 Å), −0.8; parallel, 0. With each relaxed and with the full k-points, this state lies 2.9 meV per Cr below parallel spins. The order that is lowest in the list has no final run to set against this one, so the pattern of the opposed spins is in doubt. The list leaves out further states, from +1.2 up.", "Band gap (BEEF-vdW): 1.93 eV, indirect, from a point near k = (0.13, 0.33, 1.17) to Γ. The least direct gap is 1.94 eV, at the zone-boundary point k = (0, 0.5, 1). Here k is in the reciprocal axes of the conventional cell."], "on_the_method": {"caveats": ["The order that is lowest in the list has no final run to set against this one, so the pattern of the opposed spins is in doubt."]}}, "run_times": {"this_calculation": ["The learned potential PET-OMat, first guess at the structure, which DFT may not use (8 atoms): 12 s on 4 vCPUs (Intel Xeon).", "VASP, BEEF-vdW single point, 7 runs (8 atoms): from 18 s (50 k-points, light settings) to 1.9 min (6×6×6 k-mesh, spin-polarised) on 16 vCPUs, summing to 6.6 min.", "VASP, BEEF-vdW single point, 4 runs (16 atoms, spin-polarised, light settings): from 39 s (25 k-points) to 75 s (32 k-points) on 32 vCPUs, summing to 4.1 min.", "The learned potential PET-OMat, finite-difference Hessian to precondition DFT's relaxation, 3 runs: from 14 s (8 atoms) to 15 s (16 atoms) on 4 vCPUs (AMD EPYC), summing to 43 s.", "VASP, BEEF-vdW relaxation, 2 runs (8 atoms, 4×4×4 k-mesh, spin-polarised): 1.7 min (3 steps) and 5.6 min (4 steps) on 16 vCPUs (Intel Xeon).", "VASP, BEEF-vdW relaxation (16 atoms, 30 k-points, spin-polarised, 4 steps): 4.0 min on 32 vCPUs (Intel Xeon).", "VASP, BEEF-vdW single point with band energies (8 atoms, 6×6×6 k-mesh, bands at 144 k-points, spin-polarised): 3.5 min on 16 vCPUs (Intel Xeon).", "Together these used 9.0 vCPU-hours."]}}